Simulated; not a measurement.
{"property": "adsorption energy beyond DFT", "adsorbate": "RuCp2", "adsorbate_name": "bis(cyclopentadienyl)ruthenium", "adsorbate_formula": "C10H10Ru", "surface": "Ru(0001), with a quarter layer of O in hcp hollows (2×2)", "series": ["Adsorption of compounds of Ru on Ru(0001), with a quarter layer of O in hcp hollows (2×2), changing the ligands", "Adsorption of the compounds MCp2 on Ru(0001), with a quarter layer of O in hcp hollows (2×2), changing the central atom M", "Adsorption of RuCp2 on metals with adsorbed O, changing the metal, with its usual cover of O", "Adsorption of RuCp2 on the metals, nitrides and oxides that meet in selective deposition, changing the surface", "Adsorption of RuCp2 on Ru(0001), changing how the surface is ended"], "definition": "The energy of the slab with one adsorbate, less those of the relaxed clean slab and the free adsorbate, so that a negative one means binding. It has no zero-point, thermal or spin–orbit term.", "slab": "The slab was cut from the bulk crystal, with 4 atomic layers. The lowest 2 are held at the bulk's places. Its cell has 64 Ru and 4 O, and one adsorbate on one side, which is 0.99 per nm².", "structures": "A value beyond DFT is from single points on r²SCAN+rVV10's lattice and structures, and not at its own minimum. The structure with the adsorbate is the lowest found in which it stays whole, from poses that learned potentials proposed. 1 of its C is bonded to 1 Ru of the surface; 1 of its H is bonded to 1 Ru of the surface.", "methods": {"RPA": "Exact exchange and the RPA's correlation on PBEsol's orbitals, with PAW, cutoffs of 570 eV for the orbitals and 200 eV for the response, and the DFT code's own corrections for that cutoff and for the mesh. It takes the whole slab, without spin, in a cell 26 Å high, with a shifted 2×2 mesh, and the free adsorbate in a box. The slab has Fermi–Dirac smearing of 0.1 eV.", "the functionals": "Plane-wave PAW DFT, with a dipole correction and Gaussian smearing of 0.2 eV, extrapolated to none. r²SCAN+rVV10 relaxed the slabs at a cutoff of 570 eV with a shifted 2×2 mesh, and their energies are single points with a shifted 3×3 mesh. rev-vdW-DF2 and vdW-DF2 each relaxed the lowest structure and its references again, with no search of its own (so a looser form may be lower in it) and with the slab scaled to its own lattice, at 510 eV (570 for vdW-DF2). The free adsorbate is in a box, at Γ with 0.01 eV of smearing, relaxed from a conformer that the learned potential OrbMol chose. The DFT code's cutoffs are the middle of a smooth edge, and its single points have its search for lower electronic states. The slab's runs have no spin, and that with the adsorbate was tested for a magnetic state."}, "known_errors": {"beyond DFT": "This sort of face and adsorbate is unchecked against measurements. Against 16 measured energies of NH₃ and small organic molecules on Cu, Ag, Au and Pt, RPA erred by 0.12 eV (18%) on average, and missed our marks for changes between like cases; r²SCAN+rVV10 erred by 0.22 eV (31%) in the same cases. In tests of convergence alone, a finer mesh or a higher response cutoff moved the RPA by 0.01 eV (1%) on average.", "the functionals": "This sort of face wasn't checked against measurements. On others r²SCAN+rVV10 mostly bound small adsorbates too strongly, with mean errors of 23% for atoms, radicals and CO on bare metals, 31% for other molecules there and 41% on bare conducting compounds. Against the RPA on its own structures, on Cu, Ru, Mo and TiN, r²SCAN+rVV10 bound molecules more strongly by 0.42 eV on average (44%, in 38 cases), and atoms and radicals by 0.45 eV (12%, in 17). rev-vdW-DF2 did so by 21% and 13%. In 70 random cases, two searches that were at least as thorough as this one differed by over 0.05 eV in five (by up to 1.2 eV, or about 50%), and in a sixth only one of them found a minimum with the molecule whole. So a lower structure is missed in a few per cent or more. In 25 cases, 1.3 to 2 times the area moved the energy by 0.02 eV on average (1%), and 0.19 at most. On ten metallic faces two more held layers moved CO's and O's energies by 0.06 eV on average (2%), and by 0.13 at most."}, "adsorption_energy_eV": {"RPA": -0.76, "r²SCAN+rVV10": -1.08, "rev-vdW-DF2": -0.86, "vdW-DF2": -0.6}, "agreement": "All the methods agree on the sign.", "structure": {"about": "In Å, from the slab's nearest atom, with z along the outward normal.", "cell_ang": [[10.788, 0.0, 0.0], [-5.394, 9.343, 0.0], [0.0, 0.0, 28.0]], "adsorbate": ["Ru -0.02 -0.83 4.31", "C 0.70 1.25 4.27", "C -0.72 1.26 4.26", "C -1.17 0.55 3.11", "C 0.00 0.14 2.36", "C 1.16 0.54 3.12", "H 1.34 1.70 5.02", "H -1.36 1.72 5.00", "H -2.20 0.37 2.83", "H 0.00 -0.83 1.77", "H 2.19 0.35 2.85", "C -0.78 -1.91 6.03", "C 0.65 -1.90 6.07", "C 1.13 -2.58 4.91", "C -0.01 -3.01 4.16", "C -1.19 -2.59 4.85", "H -1.43 -1.48 6.77", "H 1.26 -1.47 6.85", "H 2.16 -2.74 4.64", "H 0.02 -3.53 3.21", "H -2.20 -2.76 4.52"], "nearest_atoms_of_the_slab": ["Ru 0.00 0.00 0.00", "O -2.69 -1.58 1.18", "O 2.70 -1.57 1.18", "Ru -1.27 -2.41 0.04", "Ru 1.28 -2.40 0.04", "Ru -2.71 0.07 0.03", "Ru 2.71 0.07 0.03", "O 0.01 3.11 1.17", "Ru 0.00 -4.60 0.05", "O 0.01 -6.24 1.19", "Ru -1.43 2.29 0.04", "Ru 1.44 2.29 0.05", "Ru -3.96 2.28 0.05", "Ru 3.97 2.28 0.05", "Ru 0.01 -1.59 -2.05"]}, "run_times": ["the RPA on PBEsol's orbitals, in the DFT code, 2 runs (68 to 89 atoms): 215 to 223 s each on one H200.", "the RPA on PBEsol's orbitals, for the free adsorbate, in the DFT code (21 atoms): 56 s on one H200."]}